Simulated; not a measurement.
{"formula": "BaFePoO6", "space_group": "C2", "property": "relaxed structure and formation energy", "method": {"name": "r²SCAN+U (U = 2.5 eV on Fe)", "program": "our DFT code", "known_error": "On oxides and halides with a U in our tests, it missed measured formation enthalpies by 0.03 eV per atom and volumes by 1% on average."}, "notes": ["DFT took every step of the relaxation. No distortion of lower symmetry was looked for, except any that an order of spins or orbitals brings, so the crystal may be unstable against one.", "The values with spin–orbit coupling rest on a further run, with no atom moved and the spins started along c. All the others leave it out. In our tests on six compounds, our DFT code and VASP differed by 0.01 eV per atom on average in the coupling's effect on the formation energy.", "The hull is built from a list of measured and predicted phases of these elements, in the same method. Most of those were relaxed by a learned potential and then loosely by DFT, which in a few left the potential's cell as it was.", "The energies of the metals with a U, and of O₂, F₂ and Cl₂, each have a shift that is fitted to measured formation enthalpies.", "The density takes Po's mass number as 209.", "A label such as O1 counts that element's sites, in the structure's order.", "Nearly all the compounds of Po from which the hull is built are copies of like elements' compounds, so a missing competing phase is likelier than usual.", "Polonium has no stable isotope, so this crystal is radioactive.", "In our tests on oxides, the gap in r²SCAN with a U missed measured ones by 0.5 eV on average, and was about as often too wide as too narrow.", "r²SCAN+U can choose the wrong magnetic order, or give one to a crystal that really has none."], "caution": "Some of these results are doubtful; see the notes after them.", "values": {"formation_energy_eV_per_atom": -1.575, "energy_above_hull_meV_per_atom": 58, "band_gap_eV": 0.67, "gap_is_direct": false, "least_direct_gap_eV": 0.75, "density_g_per_cm3": 5.84, "volume_Å3_per_atom": 15.75, "magnetic_order": "ferromagnetic", "kind_of_order_is_decided_in_this_method": false, "net_moment_μB_per_formula_unit": 4.0, "formation_energy_with_spin_orbit_eV_per_atom": -1.496, "band_gap_with_spin_orbit_eV": 0.67, "dimensions_of_bonding": 3, "is_polar": true, "nearest_neighbours_Å": {"Fe–O": 1.87, "Po–O": 2.0, "Ba–O": 2.7}, "neighbours": {"Ba": "6 O (2 at 2.70, 2 at 2.71 and 2 at 2.72 Å) [BaO₆ octahedron, angles 81 to 103°; 2 more O at 3.53 Å]", "Fe": "6 O (2 at 1.87, 2 at 1.89 and 2 at 2.11 Å) [FeO₆ octahedron, uneven bonds, angles 81 to 100°]", "Po": "6 O (2 at 2.00, 2 at 2.07 and 2 at 2.08 Å) [PoO₆ octahedron, angles 74 to 107°]", "O1": "1 Fe at 1.87 Å, 1 Po at 2.08 Å (Fe–O–Po 101°) and 1 Ba at 2.72 Å", "O2": "1 Fe at 1.89 Å, 1 Po at 2.07 Å (Fe–O–Po 102°) and 1 Ba at 2.70 Å", "O3": "1 Po at 2.00 Å, 1 Fe at 2.11 Å (Po–O–Fe 97°) and 1 Ba at 2.71 Å"}, "shortest_distances_of_other_pairs_Å": {"Fe–Po": 3.06}, "lowest_mixture_of_other_formulas": [{"formula": "Ba2FePoO6", "space_group": "Fm-3m", "share_of_atoms": 0.556, "formation_energy_eV_per_atom": -2.157, "structure_is_by_analogy": true}, {"formula": "PoO2", "space_group": "Pbca", "share_of_atoms": 0.167, "formation_energy_eV_per_atom": -1.189, "structure_is_by_analogy": true}, {"formula": "Fe2O3", "space_group": "R-3c", "share_of_atoms": 0.139, "formation_energy_eV_per_atom": -1.703, "structure_is_from": "the Materials Project"}, {"formula": "O2", "share_of_atoms": 0.139}], "energy_above_that_mixture_meV_per_atom": 58}, "structure": {"cell": {"a": 5.447, "b": 8.987, "c": 5.795, "beta": 92.07}, "sites": [["Ba", "2a", 0, 0, 0], ["Fe", "2b", 0, 0.6759, 0.5], ["Po", "2b", 0, 0.3359, 0.5], ["O", "4c", 0.1133, 0.5205, 0.6909], ["O", "4c", 0.1832, 0.8135, 0.6839], ["O", "4c", 0.1971, 0.2026, 0.7128]], "relaxed_in": "r²SCAN+U (U = 2.5 eV on Fe)", "before_relaxation": {"source": "a guess, made by putting other elements into another crystal's structure, with its cell estimated from like compounds, by learned potentials and a fit to DFT's volumes", "space_group": "P312", "cell": {"a": 5.233, "c": 5.821}, "sites": [["Ba", "1a", 0, 0, 0], ["Fe", "1d", "1/3", "2/3", 0.5], ["Po", "1f", "2/3", "1/3", 0.5], ["O", "6l", 0.0041, 0.3892, 0.6878]]}}, "notes_on_the_results": {"notes": ["The crystal's relaxation began in space group P312 with 9 atoms in the primitive cell, and didn't keep that symmetry.", "Through its 6 O, Ba shares corners with 6 Fe and 6 Po. Through its 6 O, Fe shares edges with 3 Po, and corners with 6 Ba. Through its 6 O, Po shares edges with 3 Fe, and corners with 6 Ba.", "The formation energy is relative to bcc Ba, Fe's fitted energy, simple cubic Po and O₂'s fitted energy.", "The PoO₂ in the mixture lies 73 meV per atom below a measured form, which is in space group Fm-3m (COD 1534201).", "No other structure of this formula was found to lie lower.", "The magnetic order is undecided, since the lowest states are too close to rank with confidence.", "The starting structure's symmetry leaves electrons in a partly filled degenerate level, so strains that split it were tried too, and led to this state.", "Occupations of the d shells' natural orbitals, out of 1 for each spin, with U = 2.5 eV on Fe: Fe, majority 0.99 × 4, 0.71 and minority 0.37, 0.30, 0.17, 0.14, 0.12.", "The electrons with a U may settle in several states, and this is the lowest that a search found in this cell.", "The band gap is indirect, from Γ to the zone-boundary point k = (0, 1, 0.5). Both edges of the gap belong to the majority spin. The least direct gap within one spin lies at the zone-boundary point k = (0, 1, 0.5). Here k is in the reciprocal axes of the conventional cell.", "Spin–orbit coupling changes the gap by at most a third, and on average narrows the direct gaps by under a third of the least one, so the bands are taken not to be inverted by it."]}, "run_times": {"relaxation_and_ground_state": ["Our DFT code, r²SCAN+U single point, 34 runs: from 14 s (9 atoms, 150 k-points, light settings) to 60 s (18 atoms, 48 k-points, spin-polarised, light settings) on 4 vCPUs (Intel Xeon), summing to 22 min.", "Our DFT code, r²SCAN+U single point, 13 runs (spin-polarised): from 14 s (18 atoms, 96 k-points, light settings) to 6.5 min (36 atoms, 96 k-points) on 16 vCPUs, summing to 14 min.", "Our DFT code, r²SCAN+U search for the lowest filling of the orbitals, 4 runs (9 atoms, 3×3×3 k-mesh, spin-polarised, light settings): 11 to 50 s each on 4 vCPUs (Intel Xeon), summing to 99 s.", "Our DFT code, r²SCAN+U relaxation, 6 runs (9 atoms, spin-polarised): from 56 s (7×7×7 k-mesh, 9 steps) to 4.0 min (256 k-points, 24 steps) on 16 vCPUs, summing to 14 min.", "Our DFT code, r²SCAN+U relaxation (9 atoms, 81 k-points, spin-polarised, 8 steps): 2.1 min on 4 vCPUs (Intel Xeon).", "Our DFT code, r²SCAN+U single point with band energies, 2 runs (9 atoms, 288 k-points, spin-polarised): 16 s (bands at 10 k-points) and 47 s (bands at 246 k-points) on 16 vCPUs.", "Our DFT code, r²SCAN+U single point with band energies (9 atoms, 96 k-points, bands at 17 k-points, spin-polarised): 79 s on 4 vCPUs (Intel Xeon).", "Our DFT code, r²SCAN+U+SOC single point with band energies, 2 runs (9 atoms, 96 k-points): 31 s (bands at 17 k-points) and 5.3 min (with a search for the band edges over many further k-points) on 16 vCPUs.", "Together these used 11 vCPU-hours."]}}